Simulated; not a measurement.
{"material": "amorphous SiO₂/largely crystalline HfO₂ with an oxide layer of 75% B and 25% Ag", "family": "dipole layers between amorphous silica and largely crystalline hafnia", "design": {"dopant": "Ag", "codopant": "B", "share": 75}, "added_cations_1e14_per_cm2": {"Ag": 1.81, "B": 5.44}, "method": "Learned potentials made this structure. NEP89 quenched the two films, and PET-MAD relaxed them, and then, with every mass set to 25 u, melted the middle of the stack at 5000 K, held it at 3200 K for 4.5 ps, cooled it to 1400 K in 9 ps and then to 100 K, and relaxed it. r²SCAN at 500 eV (PAW, Γ point, dipole correction) then relaxed it for up to 12 steps, towards 0.12 eV/Å. Atoms tagged 0 stayed where the potentials put them, and those tagged 2 moved as one body. The undoped stacks' and crystalline oxides' values were calculated beforehand in the DFT code, with the same PAW files. A threshold shift is the vacuum step of a blank, which is the same stack with a layer of HfO₂, less this stack's.", "check_against_measurements": "This method missed its check: for six elements, differences between mean shifts were 0.32 V off, where 0.25 was allowed and predicting no change gives 0.44. That supports a large change's direction, and not its size. The other quantities are unchecked. No measured shift was compared for Ag. No measured shift was compared for B.", "limits": "There is no silicon channel, gate metal or fixed charge, and the layer was put at the interface by hand. The potentials have no explicit long-range electrostatics. PET-MAD's energies favour large dipoles more than r²SCAN's do, so it probably exaggerates differences between layers. The slab's free faces can set its gap. The melt's height is fixed by an assumed volume for each oxide, which the added thickness mostly repeats.", "note": "This is one small glass. Its step scatters from glass to glass by 0.6 to 1.2 V, depending on the layer, so only the mean of many is a prediction. A state's shares are as the DFT code divides it among the atoms, and another division would give other shares.", "zero_of_the_shifts": "The blank only adds HfO₂ to HfO₂, which should shift nothing, yet its vacuum step lies 0.26 ± 0.05 V from that of the stack with no layer, for an unknown cause. So the zero of these shifts is unsure by about that much, and those from the blank were mostly more negative than the measured ones.", "threshold_shift_of_all_cells_V": {"mean": -0.613, "standard_error": 0.095, "cells": 127, "mean_from_the_stack_with_no_layer": -0.352}, "r2SCAN": {"vacuum_step_hafnia_less_silica_eV": -2.663, "slab_gap_eV": 3.246, "highest_filled_state_shares": {"Si": 0.04, "O": 0.88, "Hf": 0.0, "B": 0.0, "Ag": 0.07}, "lowest_empty_state_shares": {"Si": 0.0, "O": 0.39, "Hf": 0.61, "B": 0.0, "Ag": 0.0}, "threshold_shift_V": 1.189, "largest_force_left_eV_per_angstrom": 0.081, "dopants": {"Ag": {"effective_coordination_number": 3.1, "oxygen_bond_angstrom": 2.323, "share_of_its_oxygens_on_Si": 0.43, "share_of_its_oxygens_on_Hf": 0.43}, "B": {"effective_coordination_number": 2.8, "oxygen_bond_angstrom": 1.354, "share_of_its_oxygens_on_Si": 0.07, "share_of_its_oxygens_on_Hf": 0.73}}, "Si_O_Si_bridges": 48, "oxygens_on_one_Si": 1, "O_O_bonds": 0}, "structure_from_the_learned_potentials": {"cell_angstrom": [10.5, 10.5, 29.0], "elements": "Si Si O O O O O Si O O Si O O O Si O O O Si O O Si Si O O O O Si O O O O Si O Si O Si O Si O O O O O Si O Si Si Si O O Si Si O O O O O O Si O O O O O Si O Si Si O Si O O O O Hf O Hf Hf Hf O O O O O O Hf Hf Hf O O O Hf Hf Hf O O O O O Hf O O O O Hf Hf O O Hf O Hf O O O Hf Hf O O O Hf Hf O O Hf O Hf Hf O Hf O Hf O O O O O O O O O O O O B B O Ag B O O O O O Ag B O B B O O O", "tags": "000111010100000011001001000110110001111011011111100000000101101100010110222122122112112112122112112122221111222212121212121111222122111111112222111111111111111111", "positions_angstrom": [[7.484, 8.54, 6.372], [7.099, 0.85, 6.36], [1.597, 6.34, 6.029], [5.367, 0.569, 12.074], [5.401, 4.355, 12.324], [8.094, 10.476, 11.712], [4.735, 9.194, 9.038], [1.822, 9.102, 11.778], [6.748, 2.186, 5.494], [10.195, 1.39, 11.282], [2.865, 2.581, 6.497], [6.34, 3.605, 7.604], [8.898, 7.745, 6.418], [1.711, 3.65, 6.06], [1.023, 4.974, 6.671], [5.766, 0.5, 7.26], [2.72, 5.088, 12.454], [8.01, 4.876, 12.134], [5.43, 6.338, 6.135], [4.28, 2.982, 5.857], [7.045, 2.482, 11.323], [6.027, 9.98, 8.51], [9.657, 0.68, 8.19], [10.3, 3.507, 12.092], [5.428, 6.012, 7.75], [2.886, 7.628, 7.986], [1.308, 4.886, 8.273], [3.85, 4.007, 11.948], [1.262, 6.239, 10.557], [9.919, 5.189, 6.479], [6.563, 0.392, 9.725], [0.06, 5.91, 12.874], [6.574, 5.019, 8.387], [10.076, 2.051, 8.985], [5.82, 3.424, 6.064], [1.556, 2.945, 10.337], [6.772, 0.864, 11.249], [3.522, 2.478, 12.608], [1.507, 6.194, 12.147], [6.456, 7.503, 5.706], [3.547, 1.243, 10.297], [9.901, 4.444, 9.885], [7.07, 8.876, 7.92], [1.97, 7.696, 12.616], [6.769, 4.1, 11.428], [6.541, 4.762, 9.97], [9.473, 4.661, 12.83], [3.792, 0.982, 11.876], [9.615, 10.441, 11.0], [3.097, 2.569, 8.096], [2.08, 8.963, 5.9], [1.762, 10.338, 6.731], [2.645, 7.499, 6.382], [8.332, 1.097, 7.38], [2.472, 10.2, 8.174], [7.482, 9.965, 5.56], [10.321, 6.966, 8.43], [2.498, 8.792, 10.353], [4.007, 6.961, 5.692], [0.379, 5.639, 9.351], [1.391, 2.866, 16.588], [2.395, 1.121, 5.976], [9.452, 10.092, 9.407], [3.88, 3.831, 10.334], [0.201, 0.15, 7.06], [9.241, 6.435, 7.309], [7.943, 5.784, 8.0], [10.429, 2.849, 10.438], [3.154, 8.936, 8.908], [0.222, 9.417, 11.658], [2.964, 2.646, 9.673], [5.884, 4.93, 5.408], [5.618, 4.19, 21.576], [5.62, 7.691, 21.569], [8.145, 0.697, 21.77], [0.412, 7.664, 19.505], [8.142, 7.695, 21.767], [4.361, 0.69, 23.153], [5.383, 0.666, 19.428], [9.611, 4.193, 23.165], [2.891, 7.687, 21.76], [0.821, 5.042, 17.448], [4.261, 7.778, 17.523], [0.37, 0.703, 21.572], [1.474, 5.951, 19.992], [9.561, 6.306, 19.088], [4.362, 4.188, 23.159], [7.74, 2.494, 18.061], [2.914, 9.351, 18.182], [5.651, 2.442, 23.533], [10.462, 8.09, 15.136], [0.367, 4.19, 21.582], [9.611, 7.694, 23.154], [7.872, 5.748, 18.172], [0.319, 4.404, 19.382], [3.212, 2.436, 23.588], [1.647, 9.419, 19.908], [9.157, 1.059, 18.454], [0.403, 9.445, 23.516], [1.594, 0.466, 17.883], [1.779, 9.441, 22.049], [0.369, 7.689, 21.571], [2.895, 0.693, 21.763], [3.212, 9.438, 23.574], [8.608, 5.458, 16.304], [0.314, 0.583, 19.404], [5.098, 4.263, 19.541], [6.42, 4.216, 18.006], [8.461, 5.948, 23.587], [9.614, 0.694, 23.157], [5.622, 0.7, 21.574], [1.775, 2.44, 22.062], [4.311, 6.06, 19.685], [5.651, 9.441, 23.521], [6.704, 2.356, 19.904], [7.027, 5.943, 22.058], [2.924, 2.173, 17.779], [8.143, 4.194, 21.779], [4.064, 0.475, 17.667], [3.213, 5.943, 23.585], [5.482, 7.596, 19.448], [7.03, 9.445, 22.057], [1.229, 2.53, 19.614], [9.637, 9.27, 19.385], [8.015, 9.6, 18.23], [9.294, 9.974, 14.28], [4.36, 7.688, 23.148], [1.775, 5.938, 22.061], [8.464, 9.444, 23.585], [1.061, 6.744, 16.04], [0.402, 5.945, 23.533], [7.027, 2.444, 22.064], [3.463, 4.248, 18.062], [6.704, 0.66, 17.843], [6.798, 9.515, 19.922], [4.134, 2.322, 19.491], [6.804, 5.894, 19.966], [8.204, 3.102, 16.204], [8.976, 3.891, 18.855], [1.377, 7.902, 17.74], [8.463, 2.443, 23.592], [5.651, 5.942, 23.525], [0.403, 2.44, 23.536], [2.892, 4.189, 21.776], [9.544, 9.047, 15.344], [3.916, 6.863, 16.542], [2.913, 7.22, 15.683], [1.332, 2.878, 13.739], [4.087, 4.366, 16.826], [2.724, 10.354, 12.416], [7.313, 1.04, 14.24], [4.287, 9.33, 19.624], [4.488, 5.605, 16.379], [1.303, 4.858, 15.224], [5.818, 2.279, 15.147], [1.169, 4.174, 16.393], [7.091, 7.668, 18.064], [8.282, 0.284, 14.222], [8.627, 4.268, 15.615], [4.181, 3.131, 16.232], [8.841, 9.221, 16.47], [9.136, 4.206, 14.343]]}, "structure_after_r2SCAN": {"cell_angstrom": [10.5, 10.5, 29.0], "elements": "Si Si O O O O O Si O O Si O O O Si O O O Si O O Si Si O O O O Si O O O O Si O Si O Si O Si O O O O O Si O Si Si Si O O Si Si O O O O O O Si O O O O O Si O Si Si O Si O O O O Hf O Hf Hf Hf O O O O O O Hf Hf Hf O O O Hf Hf Hf O O O O O Hf O O O O Hf Hf O O Hf O Hf O O O Hf Hf O O O Hf Hf O O Hf O Hf Hf O Hf O Hf O O O O O O O O O O O O B B O Ag B O O O O O Ag B O B B O O O", "tags": "000111010100000011001001000110110001111011011111100000000101101100010110222122122112112112122112112122221111222212121212121111222122111111112222111111111111111111", "positions_angstrom": [[7.484, 8.54, 6.372], [7.099, 0.85, 6.36], [1.597, 6.34, 6.029], [5.4, 0.572, 12.066], [5.434, 4.349, 12.328], [8.144, 10.503, 11.741], [4.735, 9.194, 9.038], [1.86, 9.09, 11.784], [6.748, 2.186, 5.494], [10.297, 1.358, 11.26], [2.865, 2.581, 6.497], [6.34, 3.605, 7.604], [8.898, 7.745, 6.418], [1.711, 3.65, 6.06], [1.023, 4.974, 6.671], [5.766, 0.5, 7.26], [2.761, 5.077, 12.427], [8.025, 4.882, 12.142], [5.43, 6.338, 6.135], [4.28, 2.982, 5.857], [7.081, 2.486, 11.314], [6.027, 9.98, 8.51], [9.657, 0.68, 8.19], [10.285, 3.465, 12.09], [5.428, 6.012, 7.75], [2.886, 7.628, 7.986], [1.308, 4.886, 8.273], [3.892, 3.99, 11.934], [1.305, 6.251, 10.529], [9.919, 5.189, 6.479], [6.602, 0.372, 9.728], [0.106, 5.893, 12.826], [6.574, 5.019, 8.387], [10.076, 2.051, 8.985], [5.82, 3.424, 6.064], [1.586, 2.969, 10.337], [6.803, 0.871, 11.24], [3.557, 2.47, 12.604], [1.553, 6.188, 12.111], [6.456, 7.503, 5.706], [3.552, 1.227, 10.299], [9.927, 4.447, 9.906], [7.07, 8.876, 7.92], [2.013, 7.68, 12.623], [6.795, 4.105, 11.42], [6.555, 4.767, 9.971], [9.504, 4.665, 12.797], [3.82, 0.973, 11.872], [9.671, 10.432, 10.996], [3.097, 2.569, 8.096], [2.08, 8.963, 5.9], [1.762, 10.338, 6.731], [2.645, 7.499, 6.382], [8.332, 1.097, 7.38], [2.472, 10.2, 8.174], [7.482, 9.965, 5.56], [10.321, 6.966, 8.43], [2.524, 8.782, 10.362], [4.007, 6.961, 5.692], [0.387, 5.644, 9.348], [1.643, 2.984, 16.674], [2.395, 1.121, 5.976], [9.46, 10.09, 9.411], [3.931, 3.802, 10.325], [0.201, 0.15, 7.06], [9.241, 6.435, 7.309], [7.943, 5.784, 8.0], [10.463, 2.84, 10.429], [3.154, 8.936, 8.908], [0.26, 9.393, 11.662], [2.986, 2.636, 9.671], [5.884, 4.93, 5.408], [5.887, 4.291, 21.601], [5.889, 7.792, 21.594], [8.414, 0.798, 21.795], [0.705, 7.757, 19.514], [8.411, 7.796, 21.792], [4.63, 0.792, 23.178], [5.66, 0.761, 19.448], [9.88, 4.294, 23.19], [3.16, 7.788, 21.785], [1.111, 5.185, 17.46], [4.553, 7.878, 17.541], [0.64, 0.804, 21.597], [1.754, 6.049, 20.022], [9.858, 6.403, 19.088], [4.632, 4.29, 23.184], [8.023, 2.586, 18.099], [3.203, 9.45, 18.202], [5.92, 2.544, 23.558], [10.626, 8.079, 15.179], [0.636, 4.292, 21.607], [9.88, 7.795, 23.179], [8.155, 5.846, 18.199], [0.623, 4.501, 19.383], [3.481, 2.538, 23.613], [1.939, 9.511, 19.932], [9.442, 1.152, 18.49], [0.672, 9.546, 23.541], [1.879, 0.56, 17.912], [2.048, 9.542, 22.074], [0.638, 7.79, 21.596], [3.164, 0.795, 21.788], [3.481, 9.54, 23.599], [8.79, 5.485, 16.332], [0.602, 0.675, 19.419], [5.38, 4.363, 19.571], [6.7, 4.307, 18.05], [8.73, 6.05, 23.612], [9.884, 0.796, 23.181], [5.891, 0.802, 21.599], [2.044, 2.542, 22.087], [4.602, 6.167, 19.724], [5.92, 9.543, 23.546], [6.983, 2.456, 19.941], [7.296, 6.044, 22.083], [3.208, 2.28, 17.808], [8.412, 4.295, 21.804], [4.349, 0.572, 17.705], [3.482, 6.045, 23.609], [5.767, 7.699, 19.462], [7.299, 9.546, 22.082], [1.518, 2.627, 19.664], [9.932, 9.364, 19.387], [8.306, 9.713, 18.244], [9.176, 9.627, 14.122], [4.629, 7.789, 23.173], [2.044, 6.039, 22.086], [8.733, 9.545, 23.61], [1.358, 6.834, 16.033], [0.671, 6.046, 23.558], [7.296, 2.546, 22.089], [3.745, 4.354, 18.101], [6.98, 0.763, 17.88], [7.083, 9.618, 19.948], [4.417, 2.421, 19.521], [7.085, 5.989, 19.994], [8.385, 3.137, 16.219], [9.273, 3.983, 18.875], [1.666, 7.998, 17.747], [8.732, 2.544, 23.617], [5.92, 6.043, 23.55], [0.672, 2.542, 23.56], [3.161, 4.291, 21.801], [9.637, 8.988, 15.3], [4.211, 6.956, 16.564], [3.212, 7.302, 15.693], [1.382, 2.991, 13.7], [4.387, 4.463, 16.867], [2.769, 10.335, 12.431], [7.368, 0.881, 14.228], [4.568, 9.425, 19.651], [4.789, 5.7, 16.424], [1.51, 4.93, 15.228], [6.039, 2.274, 15.151], [1.417, 4.279, 16.418], [7.385, 7.766, 18.099], [8.244, 0.037, 14.03], [8.778, 4.309, 15.617], [4.47, 3.223, 16.278], [9.078, 9.341, 16.467], [9.212, 4.256, 14.331]]}, "run_times": ["melt and quench of 2 cells with the learned potential PET-MAD, 64 runs (162 atoms): 2,825 to 5,617 s each on 4 vCPUs (AMD EPYC, Intel Xeon).", "r²SCAN relaxation, 127 runs (162 atoms): 125 to 1,172 s each on 16 vCPUs (AMD EPYC, Intel Xeon).", "HSE06 single point, 4 runs (162 atoms): 470 to 717 s each on 16 vCPUs (AMD EPYC, Intel Xeon)."]}